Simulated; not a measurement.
{"series": "MoI4* + H* → MoI3* + HI*, on the clean faces of conductors", "what_changes": "the face", "about": "These values are gathered from the members' own records, and the series may have further members that aren't given here. A pair of members is compared in the methods that have both. The methods disagree on it if two put it in opposite orders, each by more than any stated margin, and it's otherwise too close to tell if one is within that margin. Signs are counted likewise. A percentage is null where the mean size is within the margin. Agreement between methods doesn't show that they're right.", "quantities": [{"quantity": "the reaction's energy, in eV", "methods_and_checks": ["Plane-wave PAW DFT. rev-vdW-DF2 made the structures and vibrations, from starts that learned potentials proposed, and r²SCAN+rVV10, optB88-vdW and RPBE are single points on those structures. optB88-vdW is close kin to rev-vdW-DF2, so their agreement shows little, and RPBE has no dispersion, so it binds large fragments too weakly. A star marks what is adsorbed. Each fragment is alone in its cell on a clean face, where a film that grows is crowded and rough. Energies are electronic, with no zero-point energy unless they say so. Against 9 binding energies of H, O and small molecules on Ru, Rh and Ir, derived from measurements, the mean absolute error was 0.33 eV (29% of the mean size) in rev-vdW-DF2, 0.49 (43%) in r²SCAN+rVV10, 0.33 (29%) in optB88-vdW and 0.29 (25%) in RPBE. In rev-vdW-DF2, all of them were too strong. RPBE's error is mostly that of NH₃ and two alkanes, which it binds too weakly or not at all. In rev-vdW-DF2, 7 differences between them of over 0.2 eV (0.61 on average) were 25% off, and 100% had the right sign. So rev-vdW-DF2 missed our pass mark (0.2 eV and 25%, with differences under 50% off and 85% right in sign). Trends between faces are barely tested. No measured case had a halogen, a precursor or a large ligand, or was on Mo or a compound. In all 26 whole reactions that were checked against tabulated enthalpies (of metal halides, carbonyls and RuO₄), all four methods put the way from the gaseous precursor to the film too far uphill, by a mean 1.6 to 1.9 eV a molecule (47% to 57% of the mean size). Their spread doesn't show this error, and how it's shared among the steps is unknown."], "members": [{"member": "Mo₃Si(110)", "rev-vdW-DF2": 0.1, "r²SCAN+rVV10": 0.17, "optB88-vdW": 0.14, "RPBE": 0.11}, {"member": "Mo₅Si₃(110)", "rev-vdW-DF2": -0.37, "r²SCAN+rVV10": -0.42, "optB88-vdW": -0.19, "RPBE": -0.17}, {"member": "hexagonal MoSi₂(10-11)", "note": "MoI4* moves an atom of the slab by 1.04 Å, so it doesn't simply lie on the face as that was cut. MoI3* moves an atom of the slab by 1.04 Å, so it doesn't simply lie on the face as that was cut.", "rev-vdW-DF2": 1.15, "r²SCAN+rVV10": 1.27, "optB88-vdW": 1.02, "RPBE": 0.81}, {"member": "tetragonal MoSi₂(110)", "rev-vdW-DF2": 1.5, "r²SCAN+rVV10": 1.73, "optB88-vdW": 1.49, "RPBE": 1.29}, {"member": "tetragonal MoSi₂(112)", "rev-vdW-DF2": -0.13, "r²SCAN+rVV10": 0.03, "optB88-vdW": 0.02, "RPBE": -0.31}], "agreement": {"margin": 0.05, "all methods but RPBE": {"on_each_member's_sign": {"agree": 4, "disagree": 0, "too_close_to_tell": 1}, "on_each_pair's_order": {"agree": 10, "disagree": 0}}, "all methods": {"on_each_member's_sign": {"agree": 4, "disagree": 0, "too_close_to_tell": 1}, "on_each_pair's_order": {"agree": 9, "disagree": 1}}, "r²SCAN+rVV10 against rev-vdW-DF2": {"on_each_member's_sign": {"agree": 4, "disagree": 0, "too_close_to_tell": 1}, "on_each_pair's_order": {"agree": 10, "disagree": 0}, "mean_difference": 0.106, "mean_absolute_difference_as_percent_of_the_mean_size": 19.4, "mean_absolute_difference_in_changes_between_members_as_percent_of_their_mean_size": 12.9}, "optB88-vdW against rev-vdW-DF2": {"on_each_member's_sign": {"agree": 4, "disagree": 0, "too_close_to_tell": 1}, "on_each_pair's_order": {"agree": 10, "disagree": 0}, "mean_difference": 0.046, "mean_absolute_difference_as_percent_of_the_mean_size": 15.7, "mean_absolute_difference_in_changes_between_members_as_percent_of_their_mean_size": 15.5}, "RPBE against rev-vdW-DF2": {"on_each_member's_sign": {"agree": 5, "disagree": 0}, "on_each_pair's_order": {"agree": 9, "disagree": 1}, "mean_difference": -0.104, "mean_absolute_difference_as_percent_of_the_mean_size": 28.9, "mean_absolute_difference_in_changes_between_members_as_percent_of_their_mean_size": 25.9}}}, {"quantity": "the barrier, as the rise from the reactants to the highest of them, the top and the products, in eV", "methods_and_checks": ["Plane-wave PAW DFT. rev-vdW-DF2 made the structures and vibrations, from starts that learned potentials proposed, and r²SCAN+rVV10, optB88-vdW and RPBE are single points on those structures. optB88-vdW is close kin to rev-vdW-DF2, so their agreement shows little, and RPBE has no dispersion, so it binds large fragments too weakly. A star marks what is adsorbed. Each fragment is alone in its cell on a clean face, where a film that grows is crowded and rough. Energies are electronic, with no zero-point energy unless they say so. Against 15 barriers of small molecules on Ru, Rh, Ir and NiAl, derived from measurements (three are those of functionals that match molecular beams, one of them RPBE), the mean absolute error was 0.41 eV (46% of the mean size) in rev-vdW-DF2, 0.50 (55%) in r²SCAN+rVV10, 0.35 (39%) in optB88-vdW and 0.16 (18%) in RPBE. On average rev-vdW-DF2 put the 7 from the gas 0.56 eV (77%) too low, the 5 splittings on the surface 0.29 eV (31%) too low and the 3 recombinations 0.28 eV (22%) too high. In rev-vdW-DF2, 29 differences between them of over 0.2 eV (0.87 on average) were 58% off, and 86% had the right sign. So rev-vdW-DF2 missed our pass mark (0.2 eV and 25%, with differences under 50% off and 85% right in sign). RPBE met it. Trends between faces are barely tested. No measured case had a halogen, a precursor or a large ligand, or was on Mo or a silicide. In all 26 whole reactions that were checked against tabulated enthalpies (of metal halides, carbonyls and RuO₄), all four methods put the way from the gaseous precursor to the film too far uphill, by a mean 1.6 to 1.9 eV a molecule (47% to 57% of the mean size). Their spread doesn't show this error, and how it's shared among the steps is unknown."], "members": [{"member": "Mo₃Si(110)", "rev-vdW-DF2": 1.56, "r²SCAN+rVV10": 1.67, "optB88-vdW": 1.46, "RPBE": 1.23}, {"member": "Mo₅Si₃(110)", "note": "On the lowest proposed path DFT couldn't converge this step's saddle, so the barrier is only an estimate, which may be too high or too low. ", "r²SCAN+rVV10": 1.39, "optB88-vdW": 1.52, "RPBE": 1.64}, {"member": "hexagonal MoSi₂(10-11)", "note": "On the lowest proposed path DFT couldn't converge this step's saddle, so the barrier is only an estimate, which may be too high or too low. Further bonds part past its top. MoI4* moves an atom of the slab by 1.04 Å, so it doesn't simply lie on the face as that was cut. MoI3* moves an atom of the slab by 1.04 Å, so it doesn't simply lie on the face as that was cut. ", "rev-vdW-DF2": 1.17, "r²SCAN+rVV10": 1.31, "optB88-vdW": 1.07, "RPBE": 0.81}, {"member": "tetragonal MoSi₂(110)", "note": "On the lowest proposed path DFT found no saddle, and its products relaxed straight back to the reactants. The path may rise further, so the barrier is a lower bound for it.", "rev-vdW-DF2": 1.5, "r²SCAN+rVV10": 1.73, "optB88-vdW": 1.5, "RPBE": 1.43}, {"member": "tetragonal MoSi₂(112)", "note": "Further bonds part past its top. ", "rev-vdW-DF2": 1.68, "r²SCAN+rVV10": 2.18, "optB88-vdW": 1.71, "RPBE": 1.83}]}]}